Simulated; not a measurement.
{"formula": "C15H14Cl2N2O2", "space_group": "P-1", "property": "effective masses", "method": {"name": "r²SCAN+rVV10 without spin–orbit coupling or phonons, as the bare bands' conductivity masses, averaged over each edge's carriers at 300 K", "program": "The DFT code and BoltzTraP2 26.3.1"}, "notes": ["A carrier's mass is the harmonic mean over directions.", "The distance to the next band is the least at one k-point, among the states within 0.1 eV of the edge.", "Values are capped at 50 mₑ. A heavier mass is only rough, and the interpolation's noise can make it far too light.", "Coordinates of k are in the reciprocal axes of the conventional cell.", "The remaining notes are on the crystal's structure and ground state.", "In a crystal of molecules, the gap in r²SCAN+rVV10 was typically 35 to 45% narrower than by G₀W₀ in our tests."], "caution": "Some of these results are doubtful; see the notes after them.", "values": {"electron_mass_mₑ": 2.9, "electron_masses_by_direction_mₑ": {"at 11° from the normal to the bc plane": 1.5, "at 24° from b": 4.3, "at 15° from [01−1]": 6.2}, "electron_density_of_states_mass_mₑ": 2.7, "effective_density_of_conduction_states_at_300_K_per_cm3": 1.1e+20, "conduction_bottom_at": "zone-boundary point k = (0.5, 0, 0.5)", "distance_to_the_next_conduction_band_eV": 0.13, "hole_mass_mₑ": 9.2, "hole_masses_by_direction_mₑ": {"at 7° from [11−1]": 4.8, "at 24° from the normal to the bc plane": 8.6, "at 28° from [1−1−1]": "over 50"}, "hole_density_of_states_mass_mₑ": 9.0, "effective_density_of_valence_states_at_300_K_per_cm3": 6.8e+20, "valence_top_at": "zone-boundary point k = (0, 0.5, −0.5)", "distance_to_the_next_valence_band_eV": 0.15}, "structure": {"cell": {"a": 7.061, "b": 8.684, "c": 12.584, "alpha": 90.26, "beta": 87.96, "gamma": 68.71}, "sites": [["C", "2i", 0.0237, 0.3073, 0.4338], ["C", "2i", 0.0455, 0.1576, 0.8893], ["C", "2i", 0.0743, 0.5931, 0.6616], ["C", "2i", 0.0656, 0.7101, 0.0303], ["C", "2i", 0.1146, 0.63, 0.8547], ["C", "2i", 0.203, 0.5573, 0.0595], ["C", "2i", 0.2279, 0.0568, 0.5804], ["C", "2i", 0.2276, 0.0273, 0.4716], ["C", "2i", 0.2561, 0.4743, 0.8762], ["C", "2i", 0.3014, 0.4366, 0.9819], ["C", "2i", 0.332, 0.9284, 0.6467], ["C", "2i", 0.3347, 0.8683, 0.43], ["C", "2i", 0.4461, 0.2703, 0.0128], ["C", "2i", 0.4374, 0.7723, 0.6033], ["C", "2i", 0.4414, 0.7403, 0.4948], ["H", "2i", -0.0249, 0.795, 0.1912], ["H", "2i", 0.0067, 0.9465, 0.1049], ["H", "2i", 0.0399, 0.1967, 0.2501], ["H", "2i", 0.0966, 0.6855, 0.5067], ["H", "2i", 0.1248, 0.3619, 0.4689], ["H", "2i", 0.1519, 0.1803, 0.6136], ["H", "2i", 0.2078, 0.1091, 0.905], ["H", "2i", 0.2313, 0.5319, 0.1428], ["H", "2i", 0.3246, 0.3861, 0.8123], ["H", "2i", 0.3328, 0.9508, 0.7313], ["H", "2i", 0.3613, 0.2016, 0.052], ["H", "2i", 0.472, 0.3799, 0.54], ["H", "2i", 0.4459, 0.7175, 0.9309], ["H", "2i", 0.469, 0.8018, 0.0562], ["O", "2i", 0.132, 0.1417, 0.4], ["O", "2i", 0.1667, 0.4438, 0.6509], ["N", "2i", 0.0232, 0.7465, 0.9285], ["N", "2i", 0.0511, 0.6825, 0.7525], ["Cl", "2i", 0.3333, 0.8344, 0.2947], ["Cl", "2i", 0.4308, 0.3889, 0.3148]], "relaxed_in": "r²SCAN+rVV10", "starting_structure": "a measured one from the Crystallography Open Database"}, "ground_state": {"method": "r²SCAN+rVV10", "program": "dft", "energy_above_hull_meV_per_atom": 270, "magnetic_order": "none"}, "notes_on_the_results": {"notes": ["Holes, whose edge lies at the zone-boundary point k = (0, 0.5, −0.5): 4.81 mₑ at 7° from [11−1], 8.62 at 24° from the normal to the bc plane and 360 at 28° from [1−1−1], with a harmonic mean of 9.18. Their density-of-states mass, with all bands and valleys, is 9.00 mₑ. At the edge's own wavevector, the next band lies 0.21 eV lower. Among the states within 0.1 eV of the edge, that vertical distance falls to about 0.15 eV.", "The remaining notes are on the crystal's structure and ground state.", "Its volume ends 6% smaller than in the measured structure from which it began. The calculation leaves out thermal and zero-point expansion."], "on_the_method": {"known_error": "We have no test on crystals of molecules or on bands as narrow as its holes', whose masses depend strongly on the functional, and whose real carriers often hop as small polarons."}}, "run_times": {"this_property": ["r²SCAN+rVV10 single point with band energies, 5 runs (70 atoms, 18 k-points): from 39 s (bands at 301 k-points) to 84 s (bands at 320 k-points) on 16 vCPUs, summing to 5.1 min.", "BoltzTraP2, band interpolation and Boltzmann transport (70 atoms, 8 bands, 350 irreducible k-points): 5 s on 4 vCPUs (AMD EPYC).", "Together these used 81 vCPU-minutes."]}}